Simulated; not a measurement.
{"formula": "NiAl0.5Sc0.5", "space_group": "Pm-3m", "property": "random alloy", "of": {"alloy": "NiAl1-xScx", "x": 0.5}, "method": {"name": "r²SCAN on a special quasirandom cell of 60 atoms, at 0 K and without the entropy of mixing", "program": "The DFT code, and icet 4.0 for the arrangement", "known_error": "We have no test on such alloys, and in our tests on eight alloys of two metals, the mixing energy missed the measured or fitted one by 17 meV per atom on average, and by 48 in Cu–Au."}, "notes": ["Neither end member was found to have moments, and the cell was calculated without spin.", "The distances are means over each shared site's 8 nearest atoms."], "values": {"mixing_energy_meV_per_atom": 24.5, "interaction_parameter_eV_per_shared_site": 0.196, "formation_energy_eV_per_atom": -0.546, "density_g_per_cm3": 5.76, "volume_Å3_per_atom": 13.64, "volume_above_vegards_law_percent": 0.6, "mean_nearest_neighbour_distances_Å": {"Ni–Al": 2.56, "Ni–Sc": 2.66}}, "structure": {"cell": {"a": 3.011}, "sites": [["Ni", "1a", 0, 0, 0], [{"Al": 0.5, "Sc": 0.5}, "1b", 0.5, 0.5, 0.5]], "relaxed_in": "r²SCAN", "starting_structure": "one between the relaxed NiAl and ScNi, both begun in the structure of NiAl, which is a measured one from the Crystallography Open Database"}, "ground_state": {"method": "r²SCAN", "program": "dft", "energy_above_hull_meV_per_atom": 75}, "notes_on_the_results": {"notes": ["Among measured and predicted phases the hull is of ScNi2Al (Fm-3m), and lies 50 meV per atom below the end members in this structure, from which the mixing energy is taken.", "The mixing energy takes the end members on the cell's own k-points, and would be 24.5 meV per atom with them on their usual meshes. In our tests on small cells of metals, the k-points left errors of up to 4 meV per atom in the mixing energy.", "The structure is the supercell's average, in NiAl's symmetry, and the atoms lie up to 0.29 Å from its sites. A learned potential took the relaxation's first steps, and DFT finished it.", "The formation energy is relative to ferromagnetic fcc Ni, fcc Al and hcp Sc (ferromagnetic in r²SCAN, unlike the real metal; the moments lower that metal by about 40 meV per Sc atom).", "The crystal lies 75 meV per atom above another structure of this formula, one from the Materials Project in space group Fm-3m. That structure has a formation energy of −0.622 eV per atom and 13.5 Å³ per atom, and is listed with 4 atoms in its primitive cell. On its own mesh of k-points, that structure's gap is zero in r²SCAN. The Materials Project or the COD lists a sample in that space group."]}, "run_times": {"this_property": ["r²SCAN single point, 4 runs (2 atoms): from 3 s (500 k-points, spin-polarised) to 3 s (2,916 k-points, spin-polarised, light settings) on 4 vCPUs (Intel Xeon), summing to 12 s.", "r²SCAN relaxation, 2 runs (2 atoms, 5 steps): 4 s (3,456 k-points) and 5 s (9,826 k-points) on 4 vCPUs (Intel Xeon).", "r²SCAN single point with band energies (2 atoms, 2,048 k-points, bands at 288 k-points): 3 s on 4 vCPUs (Intel Xeon).", "The learned potential PET-OMat, first guess at the structure, which DFT may not use (2 atoms): 9 s on 4 vCPUs (AMD EPYC).", "r²SCAN single point, 12 runs: from 4 s (2 atoms, 13×13×13 k-mesh, light settings) to 41 s (2 atoms, 3,600 k-points) on 4 vCPUs (AMD EPYC), summing to 2.1 min.", "r²SCAN single point (60 atoms, 120 k-points): 2.9 min on 16 vCPUs (AMD EPYC).", "r²SCAN relaxation, 6 runs (2 atoms): from 5 s (1,024 k-points, 2 steps) to 12 s (6,912 k-points, 5 steps) on 4 vCPUs (AMD EPYC), summing to 55 s.", "r²SCAN relaxation (60 atoms, 60 k-points, 4 steps): 2.8 min on 16 vCPUs (AMD EPYC).", "r²SCAN single point with band energies (2 atoms, 1,372 k-points, bands at 231 k-points): 5 s on 4 vCPUs (AMD EPYC).", "The learned potential PET-MAD, relaxations of the shaken end members, with the choice of their supercell (60 atoms): 37 s on 4 vCPUs (AMD EPYC).", "icet and the learned potential PET-MAD, search for a special quasirandom structure, and its relaxation to start DFT from (60 atoms): 49 s on 4 vCPUs (AMD EPYC).", "Together these used 1.8 vCPU-hours.", "Its runs, timed or not, include those on its pure end members."]}}